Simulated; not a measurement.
{"formula": "Sc2MgZrRh4", "space_group": "R-3m", "property": "plasma frequency and Fermi velocity", "method": {"name": "r²SCAN", "program": "The DFT code and BoltzTraP2 26.3.1", "known_error": "In our tests on 28 metals, its plasma frequencies missed the measured ones by 13% in the median and were mostly too high, most of all in the magnets Fe and FeSn, at 1.7 and 2.6 times the measured."}, "notes": ["BoltzTraP2 interpolated the bands from 396 irreducible k-points. The sums over the Fermi surface are at 300 K, without spin–orbit coupling. The plasma frequency is Drude's, unscreened. All electrons are taken to have one mean free path λ, which isn't calculated. Correlations that make electrons heavier are left out."], "values": {"plasma_frequency_eV": 3.85, "rms_fermi_velocity_1e5_m_per_s": 6.07, "resistivity_times_mean_free_path_1e-16_ohm_m2": 21.5, "lowest_plasma_frequency_eV": 3.71, "highest_plasma_frequency_eV": 3.92, "resistivity_times_mean_free_path_along_best_axis_1e-16_ohm_m2": 20.8, "resistivity_times_mean_free_path_along_worst_axis_1e-16_ohm_m2": 23.2}, "structure": {"cell": {"a": 4.535, "c": 22.109}, "sites": [["Sc", "6c", 0, 0, 0.2554], ["Mg", "3a", 0, 0, 0], ["Zr", "3b", 0, 0, 0.5], ["Rh", "6c", 0, 0, 0.1268], ["Rh", "6c", 0, 0, 0.3775]], "relaxed_in": "r²SCAN", "starting_structure": "a calculated one from the Alexandria database"}, "ground_state": {"method": "r²SCAN", "program": "dft", "energy_above_hull_meV_per_atom": 13, "magnetic_order": "none"}, "notes_on_the_results": {"notes": ["The plasma frequency is 3.92 eV in the ab plane and 3.71 along c, with a root mean square of 3.85. On their own k-mesh, these sums have 0.25 states per eV and atom at the Fermi level.", "The resistivity times λ is 20.8 × 10⁻¹⁶ Ω m² in the ab plane and 23.2 along c, with a harmonic mean of 21.5."]}, "run_times": {"this_property": ["r²SCAN single point with band energies, 2 runs (8 atoms, 392 k-points): 15 s (bands at 58 k-points) and 21 s (bands at 169 k-points) on 4 vCPUs (AMD EPYC).", "r²SCAN single point with band energies, 3 runs (8 atoms, 392 k-points): from 10 s (bands at 396 k-points) to 15 s (bands at 320 k-points) on 16 vCPUs (AMD EPYC), summing to 36 s.", "BoltzTraP2, band interpolation and Boltzmann transport, 3 runs (8 atoms): from 5 s (3 bands, 58 irreducible k-points) to 8 s (4 bands, 169 irreducible k-points) on 4 vCPUs (AMD EPYC), summing to 19 s.", "Together these used 13 vCPU-minutes."]}}